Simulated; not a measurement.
{"formula": "SrAs2O6", "space_group": "P-31m", "property": "spin–orbit splittings at the band edges", "method": {"name": "r²SCAN with spin–orbit coupling", "program": "dft", "known_error": "In our tests on 11 semiconductors with no atom heavier than tellurium, r²SCAN's split-off energies were typically 5% under the measured ones (in Carrier and Wei, arXiv:cond-mat/0403409), while its gaps are usually too narrow, and its spin splittings have had only one test against measurement (Sakano et al., arXiv:1205.3005)."}, "notes": ["The bands, and so the gap, were made self-consistent with spin–orbit coupling, with no atom moved.", "The crystal has an inversion, which with time reversal keeps every level twofold, so no band's spins are split.", "Coordinates of k are in the reciprocal axes of the conventional cell.", "The remaining notes are on the crystal's structure and ground state.", "The gap in r²SCAN is typically 20 to 30% too narrow, by our tests."], "structure": {"cell": {"a": 4.871, "c": 5.46}, "sites": [["Sr", "1a", 0, 0, 0], ["As", "2d", "1/3", "2/3", 0.5], ["O", "6k", 0.3829, 0, 0.31]], "relaxed_in": "r²SCAN", "starting_structure": "a calculated one from the Materials Project"}, "values": {"r²SCAN_gap_without_the_coupling_eV": 4.4, "r²SCAN_gap_with_the_coupling_eV": 4.4, "valence_top_at": "near k = (0.18, 0.17, 0.03)", "conduction_bottom_at": "Γ", "valence_spin_splitting_meV": 0, "valence_spin_splitting_coefficient_α_eV_Å": 0, "conduction_spin_splitting_meV": 0, "conduction_spin_splitting_coefficient_α_eV_Å": 0}, "ground_state": {"method": "r²SCAN", "program": "dft", "energy_above_hull_meV_per_atom": 0, "magnetic_order": "none"}, "notes_on_the_results": {"notes": ["Without the coupling, neither edge is a threefold level that lies clear of the other bands, so no split-off energy is given."]}, "run_times": {"this_property": ["r²SCAN+SOC single point with band energies (9 atoms, 96 k-points, with a search for the band edges): 40 s on 16 vCPUs (Intel Xeon)."]}}